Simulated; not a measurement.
{"formula": "C16H18Cu3N2O18P4", "space_group": "P-1", "property": "relaxed structure and formation energy", "method": {"name": "r²SCAN+rVV10", "program": "dft", "known_error": "On molecular and organic crystals with hydrogen in our tests, none with a Hubbard U, it put 14 formation energies 0.1 eV per atom below their measured enthalpies, and made volumes 5% too small, on average. Its competing phases and elements may have used any of our builds. Put on one zero, their energies agreed within 0.13 meV per atom in nine of ten, but about one magnetic run in fifty ended in another state."}, "notes": ["The hull is built from a list of measured and predicted phases of these elements, in the same method. Most of those were relaxed by a learned potential and then loosely by DFT, which in a few left the potential's cell as it was.", "In our tests the cohesive energies of 22 transition metals missed by 0.4 eV per atom on average, and a compound carries its elements' errors in proportion.", "The formation energy leaves out zero-point energy, which matters with so much hydrogen, and in our tests those of compounds rich in N–H bonds lay 0.06 to 0.19 eV per atom below their measured enthalpies.", "An organic compound can lie far above the hull and still keep, since its bonds change only over high barriers.", "The groups are judged by their atoms' distances, and leave out bonds to metals.", "A label such as H1 counts that element's sites, in the structure's order.", "The formation energy is relative to N₂ molecules, H₂ molecules, fcc Cu, graphite, black P (measured enthalpies usually start from red P or else from white P, which lies higher) and O₂ molecules.", "Our list of phases has no other structure of this formula, so none was compared.", "r²SCAN binds monovalent Cu in oxides too weakly against divalent Cu and the metal, by about 0.1 eV for each Cu atom in our test against measurement. So it makes Cu₂O unstable against CuO and Cu, though the real one is stable.", "Its gap is called direct or indirect in the zone of the magnetic cell, which is twice as large as the crystal's primitive cell and folds its bands.", "Without a U, the gap in r²SCAN+rVV10 of a compound with moments on an open d shell can be several times too narrow.", "r²SCAN+rVV10 can choose the wrong magnetic order, or give one to a crystal that really has none."], "structure": {"cell": {"a": 8.286, "b": 8.754, "c": 9.615, "alpha": 109.36, "beta": 100.13, "gamma": 108.46}, "sites": [["N", "2i", 0.2433, 0.5332, 0.1084], ["H", "2i", 0.1286, 0.5056, 0.6126], ["H", "2i", 0.1528, 0.8949, 0.4765], ["H", "2i", 0.157, 0.4098, 0.0922], ["H", "2i", 0.2098, 0.6483, 0.3216], ["H", "2i", 0.2823, 0.43, 0.8956], ["H", "2i", 0.3506, 0.9708, 0.922], ["H", "2i", 0.4236, 0.8638, 0.7698], ["H", "2i", 0.4246, 0.9504, 0.3728], ["H", "2i", 0.4918, 0.2824, 0.0644], ["Cu", "1a", 0, 0, 0], ["Cu", "2i", 0.2739, 0.2444, 0.5227], ["C", "2i", 0.1905, 0.9022, 0.6897], ["C", "2i", 0.279, 0.673, 0.2406], ["C", "2i", 0.3214, 0.5483, 0], ["C", "2i", 0.3735, 0.9663, 0.8126], ["C", "2i", 0.4002, 0.8379, 0.2682], ["C", "2i", 0.4459, 0.71, 0.0244], ["C", "2i", 0.4842, 0.4402, 0.4154], ["C", "2i", 0.4897, 0.8584, 0.1605], ["P", "2i", 0.0328, 0.7084, 0.7029], ["P", "2i", 0.0955, 0.071, 0.7282], ["O", "2i", 0.0097, 0.2262, 0.1457], ["O", "2i", 0.0992, 0.0119, 0.3765], ["O", "2i", 0.1131, 0.1374, 0.9009], ["O", "2i", 0.1248, 0.3898, 0.4444], ["O", "2i", 0.1327, 0.5864, 0.7173], ["O", "2i", 0.2098, 0.2228, 0.6979], ["O", "2i", 0.2139, 0.8502, 0.5409], ["O", "2i", 0.3979, 0.2768, 0.3704], ["O", "2i", 0.4527, 0.4846, 0.6654]], "relaxed_in": "r²SCAN+rVV10", "before_relaxation": {"source": "a measured one from the Crystallography Open Database", "space_group": "P-1", "cell": {"a": 8.601, "b": 8.933, "c": 9.633, "alpha": 109.44, "beta": 99.01, "gamma": 110.06}, "sites": [["N", "2i", 0.2483, 0.531, 0.1092], ["H", "2i", 0.124, 0.525, 0.64], ["H", "2i", 0.1564, 0.8897, 0.4878], ["H", "2i", 0.19, 0.428, 0.094], ["H", "2i", 0.232, 0.6511, 0.3147], ["H", "2i", 0.2916, 0.4509, 0.9084], ["H", "2i", 0.3504, 0.9782, 0.9075], ["H", "2i", 0.4134, 0.885, 0.7745], ["H", "2i", 0.4317, 0.9236, 0.3604], ["H", "2i", 0.4994, 0.2802, 0.0488], ["Cu", "1a", 0, 0, 0], ["Cu", "2i", 0.262, 0.2483, 0.5196], ["C", "2i", 0.1895, 0.9078, 0.6908], ["C", "2i", 0.2869, 0.6663, 0.2414], ["C", "2i", 0.3233, 0.5476, 0.001], ["C", "2i", 0.3685, 0.9722, 0.8092], ["C", "2i", 0.4078, 0.8282, 0.2692], ["C", "2i", 0.4479, 0.7082, 0.0265], ["C", "2i", 0.4853, 0.4396, 0.4151], ["C", "2i", 0.4949, 0.8524, 0.1641], ["P", "2i", 0.0343, 0.7138, 0.7028], ["P", "2i", 0.0973, 0.0717, 0.7297], ["O", "2i", 0.0094, 0.2238, 0.1477], ["O", "2i", 0.0913, 0.0162, 0.3729], ["O", "2i", 0.114, 0.1377, 0.9007], ["O", "2i", 0.118, 0.3854, 0.4443], ["O", "2i", 0.1304, 0.5968, 0.7174], ["O", "2i", 0.2073, 0.2212, 0.6971], ["O", "2i", 0.2123, 0.8586, 0.5403], ["O", "2i", 0.3936, 0.2798, 0.3702], ["O", "2i", 0.4416, 0.4871, 0.6619]]}}, "values": {"formation_energy_eV_per_atom": -0.801, "energy_above_hull_meV_per_atom": 210, "cohesive_energy_eV_per_atom": 4.95, "band_gap_eV": 1.71, "gap_is_direct": true, "least_direct_gap_eV": 1.71, "density_g_per_cm3": 2.36, "volume_Å3_per_atom": 9.71, "magnetic_order": "antiferromagnetic", "kind_of_order_is_decided_in_this_method": true, "net_moment_μB_per_formula_unit": 0.0, "covalent_groups_of_non_metals_per_formula_unit": {"C7H9NO7P2": 2, "C2O4": 1}, "dimensions_of_bonding": 2, "is_polar": false, "nearest_neighbours_Å": {"H–O": 0.98, "N–H": 1.03, "H–C": 1.08, "C–O": 1.25, "C–C": 1.38, "P–O": 1.51, "Cu–O": 1.9}, "neighbours": {"N": "1 H at 1.03 Å and 2 C at 1.34 and 1.35 Å (C–N–C 122°)", "H1 and H2": "1 O at 0.98 to 1.01 Å, facing 1 O at 1.59 to 1.72 Å (O–H···O 166 to 176°)", "H3": "1 N at 1.03 Å, facing 1 O at 1.97 Å (N–H···O 158°)", "H4, H5, H6, H7, H8 and H9": "1 C at 1.08 to 1.09 Å", "Cu1": "4 O (2 at 1.90 and 2 at 1.98 Å) [CuO₄ square, angles 85 to 95°]", "Cu2": "5 O (4 at 1.90 to 1.98 and 1 at 2.24 Å) [CuO₅ square pyramid]", "C1": "1 O at 1.42 Å, 1 C at 1.55 Å (O–C–C 108°) and 2 P at 1.84 and 1.85 Å", "C2 and C3": "1 H at 1.08 Å, 1 N at 1.34 to 1.35 Å and 1 C at 1.38 Å (N–C–C 120°)", "C4": "2 H at 1.09 Å (108° apart) and 2 C at 1.50 and 1.55 Å (C–C–C 115°)", "C5 and C6": "1 H at 1.08 Å and 2 C at 1.38 to 1.40 Å (C–C–C 120°)", "C7": "2 O at 1.25 and 1.26 Å (126° apart) and 1 C at 1.54 Å", "C8": "3 C (1 at 1.39, 1 at 1.40 and 1 at 1.50 Å)", "P1 and P2": "3 O at 1.51 to 1.57 Å and 1 C at 1.84 to 1.85 Å", "O1, O2, O3 and O6": "1 P at 1.52 to 1.53 Å and 1 Cu at 1.90 to 1.98 Å (P–O–Cu 126 to 137°)", "O4": "1 P at 1.51 Å and 1 Cu at 2.24 Å (P–O–Cu 120°)", "O5": "1 H at 1.01 Å and 1 P at 1.57 Å", "O7": "1 H at 0.98 Å and 1 C at 1.42 Å", "O8 and O9": "1 C at 1.25 to 1.26 Å and 1 Cu at 1.97 to 1.98 Å (C–O–Cu 107 to 108°)"}, "lowest_mixture_of_other_formulas": [{"formula": "NH4(H3PO4)(H2PO4)", "space_group": "P2_1/c", "share_of_atoms": 0.656, "formation_energy_eV_per_atom": -1.438, "structure_is_from": "the Materials Project"}, {"formula": "C", "share_of_atoms": 0.246}, {"formula": "CO2", "space_group": "Pa-3", "share_of_atoms": 0.049, "formation_energy_eV_per_atom": -1.384, "structure_is_from": "the Materials Project"}, {"formula": "Cu", "share_of_atoms": 0.049}], "energy_above_that_mixture_meV_per_atom": 210}, "measured": ["Measured at an unlisted temperature: a = 8.601 Å, b = 8.933 Å, c = 9.633 Å, α = 109.44°, β = 99.01° and γ = 110.06° (Ma et al., RSC Advances, 2013; COD 7239160). The relaxed volume is 5.1% smaller. In the measured cell, the relaxed fractional coordinates put every atom but H within 0.13 Å of its measured place, and every H within 0.29 Å. A measured place of H is often rough, above all where it was found with X-rays, which hardly see H and put it too near the atom that it is bonded to.", "Measured: volume 10.15 Å³/atom (295 K, diffraction)."], "notes_on_the_results": {"notes": ["DFT reaches this structure both by itself and after a learned potential has taken the relaxation's first steps. No distortion of lower symmetry was looked for, except any that an order of spins or orbitals brings, so the crystal may be unstable against one.", "Its volume ends 5% smaller than in the measured structure from which it began. The calculation leaves out thermal and zero-point expansion.", "Through its 4 O, Cu1 shares corners with 4 P. Through its 5 O, Cu2 shares corners with 3 P. Through its 3 O, P1 shares corners with 2 Cu. Through its 3 O, P2 shares corners with 3 Cu. That count leaves out N and C.", "The strongest bonds, judged by their lengths, form layers, and the shortest contact between those is H–O at 1.59 Å. Between atoms other than H it is O–O at 2.59 Å."]}, "run_times": {"relaxation_and_ground_state": ["The learned potential PET-MAD, first guess at the structure, which DFT may not use (61 atoms): 41 s on 4 vCPUs (AMD EPYC).", "r²SCAN+rVV10 single point, 23 runs: from 8 s (61 atoms, 12 k-points, light settings) to 27 s (61 atoms, 3×3×3 k-mesh, spin-polarised) on 16 vCPUs (AMD EPYC), summing to 6.6 min.", "r²SCAN+rVV10 relaxation, 5 runs (spin-polarised): from 53 s (61 atoms, 12 k-points, 10 steps) to 2.8 min (122 atoms, 40 k-points, 2 steps) on 16 vCPUs (AMD EPYC), summing to 8.6 min.", "r²SCAN+rVV10 single point with band energies, 2 runs (122 atoms, 40 k-points, spin-polarised): 2.4 min (bands at 47 k-points) and 3.1 min (bands at 51 k-points) on 16 vCPUs (AMD EPYC).", "Together these used 5.5 vCPU-hours."]}}